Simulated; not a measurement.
{"formula": "Cr5Al", "space_group": "Cmmm", "property": "band gap", "method": {"name": "HSE06, without phonons or spin–orbit coupling", "program": "dft", "known_error": "In our tests on 44 magnetic insulators of 3d metals, HSE06 missed the measured gap, mostly an edge of absorption, by 0.7 eV on average, and was usually too wide."}, "notes": ["Whether the gap is direct is judged in the zone of the magnetic cell, which is twice as large as the crystal's primitive cell and folds its bands.", "HSE06 can open a false gap in a magnetic chalcogenide, pnictide or intermetallic compound of V, Cr, Fe, Co or Ni that is really a metal, or make a real gap far too wide: in one of our tests three times the measured one.", "The remaining notes are on the crystal's structure and ground state.", "r²SCAN puts the magnetic metals Cr, Fe and Co too low in energy beside many of their compounds, so one that has been made can seem unstable, most of all where that element is among its competing phases.", "r²SCAN can choose the wrong magnetic order, or give one to a crystal that really has none."], "caution": "The crystal's structure or ground state is in some doubt; see the notes after the results.", "values": {"band_gap_eV": 0.07, "gap_type": "indirect", "least_direct_gap_eV": 0.29}, "structure": {"cell": {"a": 2.994, "b": 12.637, "c": 4.218}, "sites": [["Cr", "2a", 0, 0, 0], ["Cr", "4i", 0, 0.3359, 0], ["Cr", "4j", 0, 0.1707, 0.5], ["Al", "2c", 0.5, 0, 0.5]], "relaxed_in": "r²SCAN", "starting_structure": "a calculated one from the Alexandria database"}, "ground_state": {"method": "r²SCAN", "program": "dft", "energy_above_hull_meV_per_atom": 16, "band_gap_eV": 0.23, "magnetic_order": "antiferromagnetic"}, "notes_on_the_results": {"notes": ["The remaining notes are on the crystal's structure and ground state.", "Calculated moments can open a gap as narrow as this crystal's in one that is really a metal, as r²SCAN's do in TaSe₂, though a real gap may also be wider."]}, "run_times": {"this_property": ["HSE06 single point with band energies, 3 runs (12 atoms, 64 k-points, spin-polarised): from 39 s to 53 s (both of those: bands at 4 k-points) on 16 vCPUs (Intel Xeon), summing to 2.3 min.", "HSE06 single point (12 atoms, 64 k-points, spin-polarised): 69 s on 16 vCPUs (Intel Xeon).", "Together these used 55 vCPU-minutes."]}}